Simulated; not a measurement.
{"formula": "SrAg6Ga4", "space_group": "P-6m2", "property": "electric field gradients and quadrupole couplings", "method": {"name": "r²SCAN", "program": "dft", "known_error": "In our tests on 74 crystals, 83 quadrupole couplings of various elements lay typically 10% from the measured ones, and within 25% four times in five, though small ones can be far off."}, "notes": ["The gradients are for atoms at rest. Vzz is the tensor's principal value of largest size. A coupling is the size of eQVzz/h, for the isotope's tabulated quadrupole moment Q (Stone, IAEA, INDC(NDS)-0833, 2021). A site's number counts its element's sites in the structure's order."], "caution": "Some of these results are doubtful; see the notes after them.", "values": {"sites": {"Sr": {"Vzz_1e21_V_per_m2": -1.31, "asymmetry": 0.0, "isotope": "87Sr", "quadrupole_coupling_size_MHz": 9.69, "highest_NQR_line_MHz": 1.62}, "Ag1": {"Vzz_1e21_V_per_m2": 1.07, "asymmetry": 0.9}, "Ag2": {"Vzz_1e21_V_per_m2": -2.95, "asymmetry": 0.66}, "Ga1": {"Vzz_1e21_V_per_m2": -1.85, "asymmetry": 0.0, "Vzz_axis": "along c", "isotope": "69Ga", "quadrupole_coupling_size_MHz": 7.64, "highest_NQR_line_MHz": 3.82}, "Ga2": {"Vzz_1e21_V_per_m2": 1.45, "asymmetry": 0.28, "Vzz_axis": "at right angles to c", "isotope": "69Ga", "quadrupole_coupling_size_MHz": 5.99, "highest_NQR_line_MHz": 3.03}}}, "structure": {"cell": {"a": 7.446, "c": 4.385}, "sites": [["Sr", "1a", 0, 0, 0], ["Ag", "3j", 0.5364, 0.4636, 0], ["Ag", "3k", 0.2042, 0.7958, 0.5], ["Ga", "1c", "1/3", "2/3", 0], ["Ga", "3k", 0.7965, 0.2035, 0.5]], "relaxed_in": "r²SCAN", "starting_structure": "a calculated one from the Alexandria database"}, "ground_state": {"method": "r²SCAN", "program": "dft", "energy_above_hull_meV_per_atom": 71, "magnetic_order": "none"}, "notes_on_the_results": {"notes": ["At Ga1, a coarser mesh of k-points changes the gradient by 11%.", "At Ga2, a coarser mesh of k-points changes the gradient by 17%.", "By Löwdin's projections, Ga1's p orbital along the axis of Vzz holds 0.95 electrons, and the two across it 0.87 each on average; Ga2's p orbital along the axis of Vzz holds 0.76 electrons, and the two across it 0.86 each on average. These counts move charge from anions to cations, so they compare only between sites with like neighbours, and to about 0.03 electron. In our tests an imbalance of under 0.2 electron followed the gradient poorly.", "At Sr, Ag1 and Ag2, a coarser mesh of k-points may change the gradient by up to a quarter, or by 0.04 × 10²¹ V/m² where it is small.", "Where the asymmetry is near 1, Vzz's sign and axis say little."]}, "run_times": {"this_property": ["r²SCAN single point with electric field gradients (11 atoms, 1,215 k-points): 17 s on 16 vCPUs (AMD EPYC).", "r²SCAN single point with electric field gradients (11 atoms, 539 k-points): 31 s on 4 vCPUs (AMD EPYC).", "r²SCAN single point (11 atoms, 539 k-points): 41 s on 4 vCPUs (AMD EPYC).", "Together these used 9.3 vCPU-minutes."]}}